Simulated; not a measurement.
{"formula": "Cs3Hg2SnBr9", "space_group": "P-3m1", "property": "optical response and colour of a metal", "method": {"name": "r²SCAN+rVV10", "program": "dft", "known_error": "In our tests on 21 metals, its reflectance near 633 nm missed the measured one by 4 percentage points in the median, but by 19 to 28 in copper, TiN and AuAl₂, and in an earlier test by 38 in VN."}, "notes": ["The spectrum is that of independent particles, without local fields or spin–orbit coupling. The free electrons' damping isn't calculated, but taken as 0.1 eV. The transitions between bands are smeared by 0.1 eV, and their lifetimes, which would smooth peaks and dips, are left out.", "A reflectance is a flat surface's at normal incidence, and the colour is that of its mirror reflection in daylight. They and ε are means over polarisations. The film is free-standing and has that mean ε, and the sunlight is AM1.5G. The sphere is far smaller than the wavelength, and a value for a range is a mean over photon energy. The dip is the lowest clear local minimum from 390 to 750 nm, and its place is only rough."], "caution": "Some of these results are doubtful; see the notes after them.", "structure": {"cell": {"a": 7.927, "c": 9.707}, "sites": [["Cs", "1a", 0, 0, 0], ["Cs", "2d", "1/3", "2/3", 0.3278], ["Hg", "2d", "1/3", "2/3", 0.8386], ["Sn", "1b", 0, 0, 0.5], ["Br", "3e", 0.5, 0, 0], ["Br", "6i", 0.1678, 0.8322, 0.6683]], "relaxed_in": "r²SCAN+rVV10", "starting_structure": "a calculated one from the Alexandria database"}, "values": {"unscreened_plasma_energy_of_free_electrons_eV": null, "polarisation_of_plasmon_and_onset": "none, as they are those of the mean ε", "lowest_plasmon_eV": null, "interband_onset_eV": 0.88, "reflectance_percent": {"450 nm": 15, "550 nm": 9, "633 nm": 7, "650 nm": 7}, "permittivity_at_633_nm": {"ε1": 1.8, "ε2": 1.3}, "dip_in_reflectance": {"wavelength_nm": 620, "reflectance_percent": 6}, "interband_ε2": {"0.5 eV": 0.0, "0.75 eV": 0.02, "1 eV": 5.7, "1.25 eV": 16, "1.5 eV": 4.2, "2 eV": 1.2, "3 eV": 1.9, "5 eV": 2.4}, "colour_CIELAB": {"L*": 36, "a*": -2, "b*": -14, "C*": 14}, "sunlight_absorbed_by_an_opaque_piece_percent": 76, "daylight_through_a_10_nm_film_percent": 87, "width_of_hyperbolic_range_eV": 0.0, "absorption_of_a_small_sphere_in_water_um2_per_um3": {"400 to 700 nm": 8.5, "700 to 1350 nm": 15}, "mean_interband_ε2_from_800_to_2500_nm": 6.0}, "ground_state": {"method": "r²SCAN+rVV10", "program": "dft", "energy_above_hull_meV_per_atom": 34, "magnetic_order": "none"}, "notes_on_the_results": {"notes": ["In this method it is a semimetal, whose few free carriers depend on how the Fermi level is smeared. Their plasma energy comes out about 1.2 eV (1.1 across c and 1.3 along c), which is too rough to count as a value, and the plasmon gets none either.", "Up to 8 eV, the mean ε₂ of the transitions between bands has local peaks of 19 at 1.2 eV and 3.1 at 4.1 eV. It first reaches 1 at 0.88 eV.", "At 633 nm, depending on the polarisation, it reflects 8% across c and 4% along c, a contrast of 3 points by the unrounded values.", "Between 0.5 and 5 eV, a small sphere of it in water absorbs with its most prominent peak at 1.50 eV, where its cross-section for each volume is 30 μm² per μm³ and ε is −1.7 + 3.7i for the polarisation that absorbs most. The sphere's plasmon needs ε₁ near −3.5 and a small ε₂.", "From 0.37 eV to 0.43 eV, ε₁ is negative for one polarisation and positive for another, and that is the widest of several such stretches. But to count as hyperbolic it has to be larger in size than ε₂ in both, and no such range is 0.05 eV wide. Within that stretch it comes nearest at 0.40 eV, where ε is 1.4 + 1.8i across c and −1.8 + 2.7i along c."]}, "run_times": {"this_property": ["r²SCAN+rVV10 single point with independent-particle optics (15 atoms, 144 k-points, 213 bands, k·p interpolation between the k-points): 49 s on 16 vCPUs (Intel Xeon)."]}}